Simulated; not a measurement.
{"formula": "La3GaO", "space_group": "P4/mmm", "property": "optical response and colour of a metal", "method": {"name": "r²SCAN", "program": "dft", "known_error": "In our tests on 21 metals, its reflectance near 633 nm missed the measured one by 4 percentage points in the median, but by 19 to 28 in copper, TiN and AuAl₂, and in an earlier test by 38 in VN."}, "notes": ["The spectrum is that of independent particles, without local fields or spin–orbit coupling. The free electrons' damping isn't calculated, but taken as 0.1 eV. The transitions between bands are smeared by 0.1 eV, and their lifetimes, which would smooth peaks and dips, are left out.", "A reflectance is a flat surface's at normal incidence, and the colour is that of its mirror reflection in daylight. They and ε are means over polarisations. The film is free-standing and has that mean ε, and the sunlight is AM1.5G. The sphere is far smaller than the wavelength, and a value for a range is a mean over photon energy.", "r²SCAN misplaces the f levels of La, so the transitions from or to them are unreliable.", "The lowest plasmon is taken as the first energy at which ε₁ rises through zero with an ε₂ under 2, or under 5 if that zero is sharp. The strongest peak of energy loss can lie far higher. Over 8 eV ε₁ often grazes zero, so the plasmon can be many eV wide, and another zero could have counted. Its energy hasn't been tested against measurement."], "values": {"unscreened_plasma_energy_of_free_electrons_eV": 4.05, "least_unscreened_plasma_energy_over_polarisations_eV": 3.08, "polarisation_of_plasmon_and_onset": "across c", "lowest_plasmon_eV": 11.94, "interband_onset_eV": null, "reflectance_percent": {"450 nm": 58, "550 nm": 60, "633 nm": 64, "650 nm": 64}, "permittivity_at_633_nm": {"ε1": -9.8, "ε2": 20}, "interband_ε2": {"0.5 eV": 69, "0.75 eV": 46, "1 eV": 34, "1.25 eV": 26, "1.5 eV": 22, "2 eV": 18, "3 eV": 8.4, "5 eV": 4.1}, "plasmonic_quality_−ε1/ε2_at_633_nm": 0.5, "colour_CIELAB": {"L*": 83, "a*": 1, "b*": 3, "C*": 3}, "sunlight_absorbed_by_an_opaque_piece_percent": 35, "daylight_through_a_10_nm_film_percent": 27, "width_of_hyperbolic_range_eV": 0.0, "absorption_of_a_small_sphere_in_water_um2_per_um3": {"400 to 700 nm": 21, "700 to 1350 nm": 5.2}, "mean_interband_ε2_from_800_to_2500_nm": 37}, "structure": {"cell": {"a": 3.815, "c": 8.379}, "sites": [["La", "1a", 0, 0, 0], ["La", "2h", 0.5, 0.5, 0.2901], ["Ga", "1b", 0, 0, 0.5], ["O", "1c", 0.5, 0.5, 0]], "relaxed_in": "r²SCAN", "starting_structure": "a calculated one from the Alexandria database"}, "ground_state": {"method": "r²SCAN", "program": "dft", "energy_above_hull_meV_per_atom": 103, "magnetic_order": "none"}, "notes_on_the_results": {"notes": ["The free electrons' plasma energy is 4.05 eV (4.5 across c and 3.1 along c). The plasmon is given for light polarised across c, where the crystal conducts best. That polarisation's ε₁ first rises through zero at 6.81 eV, but with an ε₂ of 3.0 that is too damped to count as a plasmon. With such a loss a zero counts only if its width is under a fifth of its energy, and this one's width is 1.82 eV. The lowest zero that is sharp, or has little loss, is the plasmon at 11.94 eV. By axis, the lowest plasmons are: none under 8 eV (a zero at 6.81 eV is too damped) across c and 6.05 eV (a zero at 5.31 eV is too damped) along c.", "Up to 8 eV, the mean ε₂ of the transitions between bands has local peaks of 4.6 at 5.5 eV and 4.8 at 6.4 eV. For light polarised across c, the ε₂ of the transitions between bands is already over 1 at 0.3 eV, the lowest energy that is looked at, so no onset is given. A clear window, in which it stays under 1 just above the plasmon, is looked for only where the plasmon lies under 5 eV.", "At 633 nm, depending on the polarisation, it reflects 63% across c and 67% along c, a contrast of 5 points by the unrounded values.", "Between 0.5 and 5 eV, a small sphere of it in water absorbs with its most prominent peak at 4.44 eV, where its cross-section for each volume is 113 μm² per μm³ and ε is −2.4 + 3.6i. The sphere's plasmon needs ε₁ near −3.5 and a small ε₂.", "From 6.05 eV to 6.43 eV, ε₁ is negative for one polarisation and positive for another, and that is the widest of several such stretches. But to count as hyperbolic it has to be larger in size than ε₂ in both, and no such range is 0.05 eV wide. Within that stretch it comes nearest at 6.35 eV, where ε is −0.59 + 3.7i across c and 1.1 + 6.4i along c.", "The remaining notes are on the crystal's structure and ground state.", "Another structure of this formula, one built by analogy with a form of La₃AlO, in space group Pm-3m, lies 96 meV per atom below the crystal."]}, "run_times": {"this_property": ["r²SCAN single point with independent-particle optics (5 atoms, 486 k-points, 98 bands, k·p interpolation between the k-points): 89 s on 4 vCPUs (Intel Xeon)."]}}